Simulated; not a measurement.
{"formula": "Cu6GaO8", "space_group": "Fm-3m", "property": "surface energy and work function", "of": {"face": "(1 1 0)", "terminations": ["half a plane of O, with half a plane of Cu at 0.13 Å, half a plane of O at 0.26 Å and Cu2GaO4 at 1.73 Å beneath it as cut", "half a plane of O, with half a plane of Cu at 0.20 Å, half a plane of O at 0.39 Å and Cu2GaO4 at 1.79 Å beneath it as cut"]}, "method": {"name": "r²SCAN on a slab", "program": "dft", "known_error": "In our r²SCAN tests on four faces of Fe and Ni, work functions were 0.25 to 1.0 eV too low, and Fe's mean surface energy matched measurement; other magnets' are untested."}, "notes": ["The slab was started in the crystal's magnetic order, and no other was tried at the face.", "The surface stress is rough: in our test on one face of a metal, it went from 0.8 to 1.9 N/m with the mesh and the thickness.", "The moments are sizes, for each element's outermost atoms, however deep those lie. Each is within a sphere whose radius is about 0.4 of its atom's shortest bond, so a change in that bond at the face changes the value by that alone.", "The cut isn't flat, but goes round some atoms.", "The cut breaks 10.5 Cu–O (1.84 to 1.92 Å) and 3.5 Ga–O (2.07 to 2.24 Å) bonds per nm², for the two new faces together.", "The slab's two sides differ, so its energy and stress are their means, and any pair of numbers is in the order of the terminations.", "The slab is bare and stoichiometric. A learned potential (PET-OMat) chose its cut and starting positions, from which r²SCAN relaxed it, with its middle held. A reconstruction may have been missed, and no other thickness was tried.", "The remaining notes are on the crystal's structure and ground state.", "Without a U, r²SCAN can turn an insulating oxide or halide with moments into a metal.", "r²SCAN can give a metal moments that are too large, or that the real one lacks, and can choose the wrong order."], "caution": "The crystal's structure or ground state is in some doubt; see the notes after the results.", "structure": {"cell": {"a": 9.011}, "sites": [["Cu", "24d", 0, 0.25, 0.25], ["Ga", "4a", 0, 0, 0], ["O", "32f", 0.1386, 0.1386, 0.1386]], "relaxed_in": "r²SCAN", "starting_structure": "a calculated one, made by putting other elements into a structure from the Materials Project or the Crystallography Open Database and relaxing it with the learned potential PET-OMat", "slab": {"atoms": 60, "thickness_A": 12.8, "surface_cell": {"a": 6.38, "b": 8.99, "gamma": 91.5}}}, "values": {"mean_surface_energy_J_per_m2": 0.96, "work_function_eV": [5.36, 5.26], "mean_tensile_surface_stress_averaged_over_directions_N_per_m": 1.8, "outer_atoms_move_out_from_slab_middle_A": [{"O": -0.27}, {"O": -0.33}], "moment_within_spheres_of_topmost_atoms_μB": [{"Cu": 0.47}, {"Cu": 0.42}], "their_moment_within_spheres_in_the_crystal_μB": [{"Cu": 0.55}, {"Cu": {"least": 0.06, "greatest": 0.46}}]}, "ground_state": {"method": "r²SCAN", "program": "dft", "energy_above_hull_meV_per_atom": 68, "magnetic_order": "ferrimagnetic", "kind_of_order_is_decided_in_this_method": false}, "notes_on_the_results": {"notes": ["The remaining notes are on the crystal's structure and ground state.", "The magnetic order is undecided, since most of the net moment is that of Cu spins, alone or in chains or layers, on which the other spins' couplings largely cancel, and no order was obtained that differs only in that these alternate.", "In its magnetic order, a distortion strains the crystal by up to 2.1% and shifts atoms by up to 0.08 Å, which is averaged out in the structure that is given."]}, "run_times": {"this_property": ["The learned potential PET-OMat, first guess at the structure, which DFT may not use (15 atoms): 11 s on 4 vCPUs (Intel Xeon).", "The learned potential PET-OMat, screening and relaxations of candidate slabs, 4 runs: from 76 s (at most 96 atoms, 1 face) to 5.5 min (at most 96 atoms, 8 faces) on 16 vCPUs (AMD EPYC), summing to 12 min.", "r²SCAN relaxation in a fixed cell (30 atoms, 36 k-points, spin-polarised, cell with vacuum, 5 steps): 6 s on one H100 GPU.", "r²SCAN relaxation in a fixed cell, 2 runs (spin-polarised, cell with vacuum): 6.5 min (60 atoms, 30 k-points, 6 steps) and 13 min (90 atoms, 20 k-points, 9 steps) on 16 vCPUs (AMD EPYC).", "r²SCAN single point, 6 runs (spin-polarised): from 39 s (15 atoms, 1,053 k-points) to 12 min (90 atoms, 42 k-points, cell with vacuum) on 16 vCPUs, summing to 31 min.", "r²SCAN single point with band energies (90 atoms, 42 k-points, bands at 17 k-points, spin-polarised, cell with vacuum): 14 min on 16 vCPUs (AMD EPYC).", "Together these used 20 vCPU-hours and 6 s of an H100.", "These runs were for 3 cuts of its faces together."]}}